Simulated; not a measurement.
{"formula": "La2MnNi9", "space_group": "Cmmm", "property": "electric field gradients and quadrupole couplings", "method": {"name": "r²SCAN", "program": "our DFT code", "known_error": "In our tests on 74 crystals, none a known magnet or with a U, 83 quadrupole couplings lay typically 10% from the measured ones, but small ones can be far off, and in four salts with nearly degenerate d orbitals Fe's Mössbauer splittings were mostly 1.6 to 3 times too large."}, "notes": ["The gradients are for atoms at rest. Vzz is the tensor's principal value of largest size. A coupling is the size of eQVzz/h, for the isotope's tabulated quadrupole moment Q (Stone, IAEA, INDC(NDS)-0833, 2021). A site's number counts its element's sites in the structure's order.", "The gradient at Ni1, Ni2, Ni3 and Ni4 is less sure than the known error says. In our repeats of gradients over 0.3 × 10²¹ V/m² that passed our other checks, our DFT code's and VASP's sizes differed by over a quarter at 17 of 48 sites of Ni and 12 of 44 of Ir, against 4% of all others.", "The gradients are those of the magnetic state, whose order, uneven filling of the orbitals or slight distortion can give a site a gradient or an asymmetry that the structure's symmetry forbids. Where it makes a site's atoms differ, the largest is given. An NQR line leaves out the hyperfine field of that order, which would split it.", "The remaining notes are on the crystal's structure and ground state.", "r²SCAN can give a metal moments that are too large, or that the real one lacks, and can choose the wrong order."], "caution": "Some of these results are doubtful; see the notes after them.", "structure": {"cell": {"a": 4.996, "b": 8.63, "c": 7.989}, "sites": [["La", "4k", 0, 0, 0.2614], ["Mn", "2b", 0.5, 0, 0], ["Ni", "2c", 0.5, 0, 0.5], ["Ni", "4e", 0.25, 0.25, 0], ["Ni", "4f", 0.25, 0.25, 0.5], ["Ni", "8n", 0, 0.3288, 0.2515]], "relaxed_in": "r²SCAN", "starting_structure": "a guess, made by putting other elements into another crystal's structure, and relaxing or resizing it with learned potentials"}, "values": {"sites": {"La": {"Vzz_1e21_V_per_m2": 7.25, "asymmetry": 0.04, "isotope": "139La", "quadrupole_coupling_size_MHz": 36.1, "highest_NQR_line_MHz": 7.74}, "Mn": {"Vzz_1e21_V_per_m2": 7.62, "asymmetry": 0.77, "Vzz_axis": "along a", "isotope": "55Mn", "quadrupole_coupling_size_MHz": 60.8, "highest_NQR_line_MHz": 16.7}, "Ni1": {"Vzz_1e21_V_per_m2": -2.46, "asymmetry": 0.49, "isotope": "61Ni", "quadrupole_coupling_size_MHz": 9.65, "highest_NQR_line_MHz": 5.02}, "Ni2": {"Vzz_1e21_V_per_m2": -1.62, "asymmetry": 0.93, "isotope": "61Ni", "quadrupole_coupling_size_MHz": 6.36, "highest_NQR_line_MHz": 3.61}, "Ni3": {"Vzz_1e21_V_per_m2": -2.89, "asymmetry": 0.95, "isotope": "61Ni", "quadrupole_coupling_size_MHz": 11.3, "highest_NQR_line_MHz": 6.45}, "Ni4": {"Vzz_1e21_V_per_m2": -1.51, "asymmetry": 0.56, "isotope": "61Ni", "quadrupole_coupling_size_MHz": 5.93, "highest_NQR_line_MHz": 3.12}}}, "ground_state": {"method": "r²SCAN", "program": "our DFT code", "energy_above_hull_meV_per_atom": 13, "magnetic_order": "ferromagnetic"}, "notes_on_the_results": {"notes": ["By Löwdin's projections, Mn's d orbitals hold 5.62 electrons, and dxy + dx²−y² − (dxz + dyz)/2 − dz² is +0.08, with z along the axis of Vzz. These counts move charge from anions to cations, so they compare only between sites with like neighbours, and to about 0.03 electron. A positive imbalance makes Vzz more positive, but uneven p orbitals, which aren't counted, often outweigh it.", "At La, Ni1, Ni2, Ni3 and Ni4, a coarser mesh of k-points may change the gradient by up to a quarter, or by 0.04 × 10²¹ V/m² where it is small.", "Where the asymmetry is near 1, Vzz's sign and axis say little."]}, "run_times": {"this_property": ["Our DFT code, r²SCAN single point with electric field gradients, 2 runs (12 atoms, spin-polarised): 41 s (480 k-points) and 91 s (1,080 k-points) on 16 vCPUs (AMD EPYC).", "Our DFT code, r²SCAN single point (12 atoms, 480 k-points, spin-polarised): 51 s on 16 vCPUs (AMD EPYC).", "Together these used 49 vCPU-minutes."]}}